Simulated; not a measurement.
{"property": "XPS core-level shifts at a defect", "host": "β-Ga₂O₃", "formula": "Ga2O3", "space_group": "C2/m", "defect": "P on a site of Ga", "symbol": "P_Ga(+2)", "charge": 2, "series": ["Core-level shifts of the host's atoms around a guest on a site of Ga in β-Ga₂O₃"], "method": "Every value is calculated by DFT, and not measured, in the plane-wave PAW program VASP 6.6.1. The cell has 170 sites, on a lattice from r²SCAN in our DFT code, with one mean-value k-point, a cutoff of 410 eV, a finer grid for the density than usual and the PAW files Ga_d_GW, O and P_GW. The start is the lowest state of this charge in an earlier search of many sites, shapes and spins, in r²SCAN and HSE06. Its relaxation is in the meta-GGA r²SCAN, as a closed shell. That state's bonds, charges and core levels are used to choose at most three atoms, within 5.5 Å of the defect. On that structure, r²SCAN, the screened hybrid HSE06 and the GGA PBEsol give each one's binding energy as the difference of two total energies (ΔSCF), without and with a whole core hole. Its electron leaves the cell, the valence electrons relax, and the atoms and the other core electrons are held. The hole has no spin, and there is no spin–orbit coupling. Such an energy holds a constant of the PAW file, so only its shift is given, from a reference in the same supercell. Our own code aligns each cell with the perfect one by its far atoms' core levels, and takes out the potential of a charged defect's images, as Kumagai and Oba's point charges (Phys. Rev. B 89, 195205) in the crystal's calculated static permittivity. Bader charges are from critic2, with the smooth valence density summed in the whole density's basins, so they can differ from all-electron ones. The warm-ups start from neutral atoms' density, which in a charged cell draws a harmless warning from VASP's mixer (BRMIX).", "definitions": "A positive shift is to a higher binding energy. It's that between two peaks of one sample, with one Fermi level, in the limit of few defects. A defect that moves the Fermi level also moves all the peaks together, which isn't counted. A charged defect's own potential is counted, with no screening by free carriers or by a nearby defect of the other sign. The initial-state part is from the Kohn–Sham core level in the ground state, and the screening part is the rest, which is negative where the electrons screen the hole better than at the reference. The final state is the one that an SCF with a closed shell reached, and there are no satellites, widths or intensities. Few atoms lie beside a dilute defect, so a shift doesn't show that its peak could be seen. A small v is a vacancy.", "lab_check": "This method missed its lab check, whose mark was a mean miss of 25%. On 36 shifts of a host's atom with one or two known bonds changed, r²SCAN's mean miss was 0.63 eV, or 56% of the measured shifts' mean size (59% in HSE06 and 52% in PBEsol). Of the 34 that were measured at 0.3 eV or more, it gave 33 the right sign and 1 almost no shift, but it gave the smaller shift of Si–H in silicon the wrong sign. All are lines of O, C, Si, Ge or As, so no metal's line was checked, and none was measured at a lone defect in a bulk crystal. They are of the same bond at a surface, at an interface or in a film, where its strain, screening and charge differ. Our shift was too large in 13 of the 14 where our defect was charged (mostly O–H), and too small in 15 of the 22 where it was neutral. On 6 shifts between two forms of a guest, mostly in heavily doped or implanted samples, r²SCAN's mean miss was 2.55 eV (89%), with every sign right. Most of that miss is from two shifts in SiO₂ between forms of opposite charge, which it made about 2.5 times too large.", "known_error": "In our tests in r²SCAN, a cell about twice as large moved 35 shifts at 16 charged defects by a mean 0.02 eV (1.5% of their mean size) and at most 0.08, and 12 shifts at 6 neutral ones by a mean 0.04 eV (6%) and at most 0.15, at a deep defect in silicon. A cutoff of 600 eV with harder PAW files for the light elements moved 20 shifts by a mean 0.01 eV (0.7%). Like atoms' core levels in the perfect cells differ by up to 0.04 eV, and mostly by under 0.01, so a shift of under 0.1 eV means little. Searching 47 defects again, with three times the random moves, found a state that was over 0.1 eV lower at 5 of their 154 stable charges (3%), all in oxides.", "notes": ["P's own line isn't given, as this defect is the reference for P's other forms in this crystal."], "lines": [{"line": "O 1s", "atom": "O3", "which": "the O whose bonds the defect changes most, or one of several such, which is on or near a site of its own, 1.6 Å from the nearest part of the defect", "neighbours_in_r²SCAN": "1 P at 1.55 Å and 1 Ga at 2.14 Å", "Bader_charge_in_r²SCAN_e": -1.5, "against": "the line of O on the same kind of site in the perfect crystal", "shift_eV": {"r²SCAN": 1.76, "HSE06": 1.77, "PBEsol": 1.6}, "shift_from_the_mean_line_of_all_its_sites_eV": {"r²SCAN": 1.87, "HSE06": 1.87, "PBEsol": 1.71}, "agreement_between_methods": "The three methods agree on the sign. They span 0.17 eV, or 10% of their mean size.", "parts_in_r²SCAN_eV": {"initial_state": 1.24, "screening": 0.52}, "alignment_and_images_included_in_r²SCAN_eV": 0.58, "reference_sites_in_r²SCAN": [{"is_this_atom's": true, "share": 0.33, "neighbours": "4 Ga at 1.87 to 2.08 Å", "Bader_charge_e": -1.31, "shift_from_the_mean_eV": 0.1}, {"share": 0.33, "neighbours": "3 Ga at 1.84 to 1.94 Å", "Bader_charge_e": -1.3, "shift_from_the_mean_eV": 0.12}, {"share": 0.33, "neighbours": "3 Ga at 1.84 to 1.94 Å", "Bader_charge_e": -1.3, "shift_from_the_mean_eV": -0.22}]}, {"line": "Ga 2p", "atom": "Ga18", "which": "the Ga whose bonds the defect changes most, or one of several such, which is on or near a site of its own, 3.6 Å from the nearest part of the defect", "neighbours_in_r²SCAN": "6 O at 1.90 to 2.42 Å", "Bader_charge_in_r²SCAN_e": 1.99, "against": "the line of Ga on the same kind of site in the perfect crystal", "shift_eV": {"r²SCAN": 0.79, "HSE06": 0.79, "PBEsol": 0.76}, "shift_from_the_mean_line_of_all_its_sites_eV": {"r²SCAN": 0.74, "HSE06": 0.75, "PBEsol": 0.7}, "agreement_between_methods": "The three methods agree on the sign. They span 0.03 eV, or 4% of their mean size.", "parts_in_r²SCAN_eV": {"initial_state": 0.79, "screening": 0.0}, "alignment_and_images_included_in_r²SCAN_eV": 0.55, "reference_sites_in_r²SCAN": [{"share": 0.5, "neighbours": "4 O at 1.84 to 1.87 Å", "Bader_charge_e": 1.91, "shift_from_the_mean_eV": 0.04}, {"is_this_atom's": true, "share": 0.5, "neighbours": "6 O at 1.94 to 2.08 Å", "Bader_charge_e": 2.0, "shift_from_the_mean_eV": -0.04}]}, {"line": "O 1s", "atom": "O5", "which": "of the O at and around the defect, the one with the largest initial-state shift, which is on or near a site of its own, 1.6 Å from the nearest part of the defect", "neighbours_in_r²SCAN": "1 P at 1.57 Å and 2 Ga at 1.95 to 2.22 Å", "Bader_charge_in_r²SCAN_e": -1.47, "against": "the line of O on the same kind of site in the perfect crystal", "shift_eV": {"r²SCAN": 2.26, "HSE06": 2.27, "PBEsol": 2.1}, "shift_from_the_mean_line_of_all_its_sites_eV": {"r²SCAN": 2.38, "HSE06": 2.4, "PBEsol": 2.21}, "agreement_between_methods": "The three methods agree on the sign. They span 0.17 eV, or 8% of their mean size.", "parts_in_r²SCAN_eV": {"initial_state": 1.91, "screening": 0.35}, "alignment_and_images_included_in_r²SCAN_eV": 0.58, "reference_sites_in_r²SCAN": [{"share": 0.33, "neighbours": "4 Ga at 1.87 to 2.08 Å", "Bader_charge_e": -1.31, "shift_from_the_mean_eV": 0.1}, {"is_this_atom's": true, "share": 0.33, "neighbours": "3 Ga at 1.84 to 1.94 Å", "Bader_charge_e": -1.3, "shift_from_the_mean_eV": 0.12}, {"share": 0.33, "neighbours": "3 Ga at 1.84 to 1.94 Å", "Bader_charge_e": -1.3, "shift_from_the_mean_eV": -0.22}]}], "structure_in_r²SCAN": {"shape": "One P lies on a 4-fold site of Ga, with 4 O at 1.55 to 1.57 Å. The site of Ga that holds P is of kind 1 of 2, which has 4 O at 1.84 to 1.87 Å in the perfect crystal.", "largest_force_eV_per_Å": 0.02, "triplet_above_the_closed_shell_at_this_structure_and_k_point_eV": 3.58, "nearest_and_most_shifted_atoms": {"columns": "atom, x, y and z (Å from the defect's middle), Bader charge (e), and initial-state shift (eV; Ga 2p and O 1s) from its own site in the perfect crystal, or for one of the defect's own atoms from its reference", "rows": ["P1 0.000 0.000 0.000 +3.76 –", "O2 -0.435 0.002 -1.486 -1.50 +1.71", "O3 -1.152 0.001 1.040 -1.50 +1.24", "O4 0.858 -1.285 0.251 -1.47 +1.90", "O5 0.858 1.285 0.257 -1.47 +1.91", "Ga6 -0.034 2.999 0.039 +1.93 +1.03", "Ga7 -0.031 -3.003 0.022 +1.93 +1.03", "O8 -2.866 -1.514 -0.507 -1.29 +0.52", "O9 -2.868 1.528 -0.500 -1.29 +0.52", "Ga10 -3.247 0.006 0.619 +2.01 +0.69", "O11 3.277 0.003 -0.494 -1.29 +0.71", "Ga12 -0.068 1.571 -2.946 +2.01 +0.86", "Ga13 -0.073 -1.577 -2.960 +2.00 +0.87", "O14 0.434 -1.527 3.006 -1.29 +0.66", "O15 0.434 1.536 3.020 -1.29 +0.67", "Ga16 3.020 -1.489 0.686 +1.99 +0.87", "Ga17 3.021 1.494 0.693 +1.99 +0.87", "Ga18 -1.481 1.605 2.822 +1.99 +0.79"]}, "primitive_cell_Å": ["0.0000 3.0398 0.0000", "-1.3888 0.0000 5.6410", "6.1283 -1.5199 0.0022"], "supercell_matrix": [[-2, -2, -1], [-4, 1, 0], [1, -1, -2]], "nearest_image_Å": 12.6}, "run_times": ["r²SCAN relaxation in VASP, with core levels and a triplet's single point (170 atoms): 2,835 s on 16 vCPUs (AMD EPYC).", "r²SCAN relaxation of the perfect cell in VASP, with core levels (170 atoms): 1,010 s on 16 vCPUs (AMD EPYC).", "r²SCAN single point in VASP, and its Bader charges in critic2, 2 runs (170 atoms): 614 to 824 s each on 16 vCPUs (AMD EPYC).", "r²SCAN single points without a core hole and with each, in VASP, from a semilocal warm-up, 3 runs (170 atoms): 1,488 to 2,180 s each on 16 vCPUs (AMD EPYC).", "HSE06 single point without a core hole, in VASP, from a semilocal warm-up, 2 runs (170 atoms): 1,941 to 2,408 s each on 16 vCPUs (AMD EPYC, Intel Xeon).", "HSE06 single point with a core hole, in VASP, from a semilocal warm-up, 8 runs (170 atoms): 2,048 to 2,988 s each on 16 vCPUs (AMD EPYC, Intel Xeon).", "PBEsol single points without a core hole and with each, in VASP, from a semilocal warm-up, 3 runs (170 atoms): 679 to 836 s each on 16 vCPUs (AMD EPYC).", "PBEsol single point without a core hole, in VASP, from a semilocal warm-up (170 atoms): 371 s on 16 vCPUs (AMD EPYC)."]}